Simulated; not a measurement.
{"material": "AlN with In on 8.33% of the cation sites and La on 8.33% of the cation sites, stress-free", "series": ["AlN with 4 X on cation sites and 4 La on cation sites, in a cell of 48 formula units, stress-free: the element X changes", "AlN with 4 In on cation sites and 4 X on cation sites, in a cell of 48 formula units, stress-free: the element X changes", "AlN with n In on cation sites and n La on cation sites, in a cell of 48 formula units, stress-free: the number n changes"], "method": "Plane-wave PAW DFT in our DFT code, with static nuclei, in a neutral periodic cell of 48 formula units, Al40In4La4N48. Structures were searched with the learned potential PET-MAD, which also proposed the steps, and relaxed on r²SCAN+rVV10's forces at the k-point (¼, ¼, ¼). Values in r²SCAN, PBEsol and LDA are each relaxed again in that functional, on its own lattice, and HSE06's are single points on the r²SCAN+rVV10 structures. Energies, gaps and charges are taken on four k-points that include Γ, after a search for lower electronic states, which also tries spin in the main method, and in the others if the gap is narrow. A gap is between the last filled and the first empty level there, a defect's included. The smooth cutoff is centred at 570 eV, or 510 eV in HSE06. The cell's size and c/a are free, and it keeps its hexagonal shape. The cations are in one fixed quasi-random arrangement. Coordinations are Hoppe's effective ones, with their weighted bond lengths. The dopants' and vacancies' sites aren't searched again in the reversed state, so it can differ in energy. Uniform reversal is a climbing elastic band on which the columns of atoms along c are held in step. The atoms are otherwise free. A barrier is its top over the starting state. That top wasn't tested for a second unstable direction, so a lower way may lie beside it. The polarisation is half the charge that a reversal moves along c, by Berry phases. Those phases, and the images' and the reversed state's energies, are at (¼, ¼, ¼). The steepest slope is the field along c at which the band's own path would run downhill throughout. Nothing is relaxed in a field, so it only estimates the intrinsic coercive field. Real films switch by nuclei and moving walls, at lower fields. The free path holds no atoms, and its barrier depends on the cell's size. It was searched with PET-MAD, on which its way between the saddles rests. The other methods have only the saddle that is highest in the main one.", "known_errors": ["The checks against measurements give mean differences, for r²SCAN+rVV10 unless another method is named. Our marks were set beforehand. A value's is in brackets, and changes between compositions or stresses have to be within 50% of their size, with 80% going the right way.", "The polarisation, against the remanent one of AlScN, AlBN, AlYN, AlGdN, GaScN and ZnMgO films: 7% off on 15 values (mark 10%); the changes are 37% off; 6 of 6 go the right way. This met our marks.", "The steepest slope of a uniform reversal's energy against its polarisation, in stress-free cells, against alloy films' coercive fields: 4.0 times as large on 9 values (mark 50%). This missed our marks. In clamped AlScN it's 6 times. Films switch by nuclei and moving walls.", "That slope's relative changes, against those of coercive fields: the changes are 39% off; 12 of 14 go the right way. This met our marks.", "Barriers have no measured values. Other dopants weren't checked, nor the effects of vacancies.", "VASP's r²SCAN+rVV10 differs by 1% on 6 barriers (of 228 meV per formula unit on average).", "In undoped crystals, on 24 barriers (of 409 meV per formula unit on average), the differences from the RPA are 3% for r²SCAN+rVV10, 4% for r²SCAN, 8% for PBEsol, 4% for LDA and 2% for HSE06.", "The free path is searched twice, the second time harder, and the lower sound one is kept. ", "Our DFT code warns that the Berry phases' mesh is coarse, but 2×2×4 k-points changed 7 polarisations by 0.2% at most.", "Another quasi-random arrangement of the dopants changed 12 uniform barriers by 4% on average, and 19 meV per formula unit at most."], "starting_state": {"r²SCAN+rVV10": {"a_A": 3.209, "c_A": 5.141, "c_over_a": 1.602, "mean_u": 0.3821, "least_and_most_buckling_of_a_column_A": [0.26, 0.73], "volume_per_cation_site_A3": 22.93, "by_element": {"Al": {"coordination": 4.0, "bond_A": 1.907, "bader_charge_e": 2.49}, "In": {"coordination": 4.0, "bond_A": 2.133, "bader_charge_e": 1.54}, "La": {"coordination": 4.0, "bond_A": 2.31, "bader_charge_e": 1.79}, "N": {"coordination": 3.6, "bond_A": 1.921, "bader_charge_e": -2.35}}}, "gap_eV": {"r²SCAN+rVV10": 2.71, "HSE06": 3.52}}, "uniform_reversal": {"by the layered hexagonal structure": {"motion": "Each buckled layer flattens, and buckles the other way.", "barrier_meV_per_formula_unit": {"r²SCAN+rVV10": 310.9, "r²SCAN": 318.4, "PBEsol": 266.5, "LDA": 271.4, "HSE06": 306.6}, "polarisation_uC_per_cm2": {"r²SCAN+rVV10": 125.1, "r²SCAN": 124.8, "PBEsol": 124.3, "LDA": 126.3}, "steepest_slope_as_a_field_there_and_back_MV_per_cm": {"r²SCAN+rVV10": [33.9, 33.3], "r²SCAN": [34.8, 33.9], "PBEsol": [29.9, 29.2], "LDA": [30.7, 29.9]}, "reversed_state's_energy_meV_per_formula_unit": {"r²SCAN+rVV10": 3.5, "r²SCAN": 3.4, "PBEsol": 4.2, "LDA": 4.7}, "r²SCAN+rVV10": {"anions'_mean_travel_against_the_cations_A": 1.209, "effective_charge_of_an_anion_over_that_travel_e": -2.96, "images": {"charge_switched_uC_per_cm2": [0.0, 7.0, 17.5, 32.7, 54.6, 85.5, 124.5, 163.8, 195.2, 217.4, 232.7, 243.2, 250.2], "energy_meV_per_formula_unit": [0.0, 18.0, 67.5, 137.9, 216.3, 283.6, 310.8, 283.6, 216.7, 139.1, 69.9, 21.1, 3.5], "largest_force_left_eV_per_A": 0.04}}, "top": {"r²SCAN+rVV10": {"a_A": 3.393, "c_A": 4.435, "c_over_a": 1.307, "mean_u": 0.4991, "least_and_most_buckling_of_a_column_A": [-0.02, 0.02], "volume_per_cation_site_A3": 22.1, "by_element": {"Al": {"coordination": 4.1, "bond_A": 1.944, "bader_charge_e": 2.5}, "In": {"coordination": 4.8, "bond_A": 2.163, "bader_charge_e": 1.62}, "La": {"coordination": 4.7, "bond_A": 2.327, "bader_charge_e": 1.78}, "N": {"coordination": 3.8, "bond_A": 1.958, "bader_charge_e": -2.37}}}, "gap_eV": {"r²SCAN+rVV10": 2.52, "HSE06": 3.23}}}}, "lowest_free_path_found": {"search": "PET-MAD relaxed 10 paths, towards 1 reversed state. The one that was kept, by its r²SCAN+rVV10 top, began as the route by the layered hexagonal structure, taken by single columns. It has 21 high summits in PET-MAD, of which r²SCAN+rVV10 refined 2.", "barrier_meV_per_formula_unit": {"r²SCAN+rVV10": 69.6, "r²SCAN": 63.1, "PBEsol": 70.7, "LDA": 75.7, "HSE06": 62.0}, "r²SCAN+rVV10": {"barrier_eV_per_cell": 3.34, "barrier_over_the_lowest_uniform_one": 0.22, "columns_at_the_top": {"under a fifth of the way": 10, "on their way": 1, "over four fifths of the way": 13}}, "top": {"r²SCAN+rVV10": {"a_A": 3.212, "c_A": 5.279, "c_over_a": 1.643, "mean_u": 0.513, "least_and_most_buckling_of_a_column_A": [-0.79, 0.76], "volume_per_cation_site_A3": 23.59, "by_element": {"Al": {"coordination": 3.9, "bond_A": 1.903, "bader_charge_e": 2.49}, "In": {"coordination": 4.1, "bond_A": 2.143, "bader_charge_e": 1.58}, "La": {"coordination": 3.9, "bond_A": 2.308, "bader_charge_e": 1.83}, "N": {"coordination": 3.6, "bond_A": 1.915, "bader_charge_e": -2.36}}}, "gap_eV": {"r²SCAN+rVV10": 2.7, "HSE06": 3.5}}}, "changes": {"from": "AlN, stress-free", "the barrier to uniform reversal by the layered hexagonal structure, in meV per formula unit": {"r²SCAN+rVV10": 84.7, "r²SCAN": 83.6, "PBEsol": 72.0, "LDA": 77.3, "HSE06": 83.0, "methods_agree_on_the_sign": "yes"}, "the barrier on the lowest free path found, in meV per formula unit": {"r²SCAN+rVV10": -25.4, "r²SCAN": -28.3, "PBEsol": -21.8, "LDA": -20.3, "HSE06": -30.0, "methods_agree_on_the_sign": "yes"}, "the polarisation that reverses by the layered hexagonal structure, in μC/cm²": {"r²SCAN+rVV10": -9.9, "r²SCAN": -9.9, "PBEsol": -9.5, "LDA": -9.7, "methods_agree_on_the_sign": "yes"}}, "r²SCAN+rVV10_structure_at_the_top_by_the_layered_hexagonal_structure": {"cell_A": [[10.178, 0.0, 0.0], [0.0, 11.752, 0.0], [0.0, 0.0, 8.87]], "fractional_positions": {"Al": "0.9984 0.0022 0.9667; 0.1578 0.2422 0.9673; 0.9958 0.1603 0.2182; 0.1626 0.4044 0.1983; 0.9944 0.0033 0.4759; 0.1550 0.2455 0.4718; 0.9977 0.1636 0.7224; 0.1561 0.4037 0.7380; 0.0052 0.5065 0.9483; 0.1569 0.7620 0.9607; 0.0106 0.6780 0.2209; 0.1607 0.9280 0.2117; 0.0020 0.5042 0.4960; 0.1566 0.7656 0.4840; 0.9994 0.6725 0.7236; 0.1593 0.9268 0.7305; 0.3278 0.0046 0.9694; 0.5031 0.2390 0.9710; 0.3268 0.1723 0.2099; 0.5035 0.3901 0.2102; 0.5060 0.2374 0.4662; 0.3274 0.1657 0.7283; 0.3333 0.4749 0.9681; 0.4983 0.7603 0.9488; 0.4963 0.9338 0.2206; 0.5017 0.7664 0.4959; 0.5015 0.9286 0.7229; 0.8338 0.2482 0.9536; 0.6715 0.1591 0.2271; 0.6743 0.9990 0.4745; 0.8345 0.2455 0.4878; 0.6697 0.1602 0.7141; 0.8383 0.4170 0.7218; 0.6673 0.4976 0.9492; 0.8410 0.7508 0.9564; 0.8440 0.9190 0.2286; 0.6722 0.4969 0.4915; 0.8418 0.7533 0.4880; 0.6719 0.6733 0.7217; 0.8378 0.9179 0.7158", "In": "0.3277 0.0065 0.4703; 0.5067 0.3986 0.7218; 0.3265 0.6697 0.7248; 0.6734 0.9982 0.9720", "La": "0.3250 0.6577 0.2206; 0.3294 0.4896 0.4676; 0.8491 0.4176 0.2214; 0.6660 0.6735 0.2219", "N": "0.9993 0.0046 0.2185; 0.1533 0.2436 0.2101; 0.9966 0.1633 0.4786; 0.1358 0.3999 0.4738; 0.9958 0.0034 0.7232; 0.1620 0.2422 0.7281; 0.9933 0.1643 0.9614; 0.1537 0.4063 0.9618; 0.0455 0.5246 0.2196; 0.1500 0.7734 0.2117; 0.0054 0.6679 0.4862; 0.1476 0.9209 0.4734; 0.0050 0.5040 0.7242; 0.1464 0.7681 0.7332; 0.9993 0.6678 0.9576; 0.1632 0.9268 0.9679; 0.3277 0.0093 0.2093; 0.5039 0.2301 0.2171; 0.3276 0.1891 0.4647; 0.5302 0.3956 0.4627; 0.3266 0.0039 0.7303; 0.4993 0.2196 0.7191; 0.3296 0.1706 0.9729; 0.5087 0.4032 0.9661; 0.3352 0.4487 0.1876; 0.4894 0.7830 0.2197; 0.3289 0.7034 0.4884; 0.5123 0.9242 0.4822; 0.3189 0.4821 0.7425; 0.5152 0.7659 0.7246; 0.3323 0.6706 0.9609; 0.4857 0.9209 0.9603; 0.6713 0.9971 0.2323; 0.8337 0.2263 0.2233; 0.6720 0.1619 0.4750; 0.8377 0.4189 0.4967; 0.6749 0.9992 0.7127; 0.8328 0.2480 0.7162; 0.6714 0.1773 0.9654; 0.8395 0.4164 0.9459; 0.6430 0.4831 0.2140; 0.8618 0.7630 0.2288; 0.6656 0.6673 0.4965; 0.8369 0.9174 0.4754; 0.6782 0.5064 0.7253; 0.8373 0.7546 0.7145; 0.6701 0.6707 0.9462; 0.8507 0.9080 0.9682"}}, "run_times": ["one route's r²SCAN+rVV10 relaxations and elastic bands in our DFT code, with starts and steps from PET-MAD (96 atoms): 597 s on 8 vCPUs (AMD EPYC 9755).", "a search for paths with PET-MAD, and its r²SCAN+rVV10 saddles in our DFT code, 2 runs (96 atoms): 2,267 to 5,407 s each on 16 vCPUs (Intel Xeon 6975P-C).", "r²SCAN+rVV10 single points in our DFT code, with a search for lower electronic states and Bader charges (96 atoms): 640 s on 8 vCPUs (AMD EPYC 9755).", "the phases, bands and saddle relaxed again in r²SCAN, in our DFT code, with steps from PET-MAD (96 atoms): 796 s on 8 vCPUs (Intel Xeon Platinum 8488C).", "r²SCAN single points in our DFT code, with a search for lower electronic states (96 atoms): 126 s on 8 vCPUs (AMD EPYC 9755).", "the phases, bands and saddle relaxed again in PBEsol, in our DFT code, with steps from PET-MAD (96 atoms): 450 s on 8 vCPUs (AMD EPYC 9755).", "PBEsol single points in our DFT code, with a search for lower electronic states (96 atoms): 79 s on 8 vCPUs (AMD EPYC 9755).", "the phases, bands and saddle relaxed again in LDA, in our DFT code, with steps from PET-MAD (96 atoms): 426 s on 8 vCPUs (Intel Xeon 6975P-C).", "LDA single points in our DFT code, with a search for lower electronic states (96 atoms): 74 s on 8 vCPUs (AMD EPYC 9755).", "HSE06 single points in our DFT code, with a search for lower electronic states (96 atoms): 36 s on one H100.", "r²SCAN+rVV10 single points in our DFT code, with a search for lower electronic states and Berry phases (96 atoms): 159 s on 8 vCPUs (AMD EPYC 9755).", "r²SCAN single points in our DFT code, with a search for lower electronic states and Berry phases (96 atoms): 266 s on 8 vCPUs (Intel Xeon Platinum 8488C).", "PBEsol single points in our DFT code, with a search for lower electronic states and Berry phases (96 atoms): 150 s on 8 vCPUs (AMD EPYC 9755).", "LDA single points in our DFT code, with a search for lower electronic states and Berry phases (96 atoms): 109 s on 8 vCPUs (AMD EPYC 9755)."]}